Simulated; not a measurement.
{"material": "PtSn on 4H-SiC(000-1)", "family": "contacts to silicon carbide", "design": {"semiconductor": "4H-SiC", "face": "(000-1)", "contact": "PtSn"}, "name": "PtSn on 4H-SiC(000-1)", "semiconductor": "4H-SiC", "semiconductor_face": "(000-1)", "contact": "PtSn", "contact_structure": "relaxed from COD 1539840", "contact_space_group": "P6_3/mmc", "spin": "none, so any magnetic order is left out", "terminating_element": null, "segregated_element": null, "method": "Periodic cells of alternating semiconductor and contact, each with two interfaces and its own orientation of the contact, which takes the strain. The learned potential PET-MAD chose each cell's endings and arrangement. Our DFT code then relaxed all but the semiconductor's middle in r²SCAN (PAW, 480 eV). A barrier joins r²SCAN's Fermi level to the bulk's HSE06 band edges through the electrostatic potential in that middle, with spin–orbit coupling in the valence edge. It is the named face's, and the interface energy is the mean of that face's and the opposite one's. The interface energy is against the bulk semiconductor and the strained contact, whose strain energy is the learned potential's, at the chemical potentials given, which are in the middle of any range that is left free, and against the pure element for any added atoms. That with no reservoir has each cell at the potentials that favour it least, of those that the two crystals allow. A relaxation has settled once its forces are under 0.12 eV/Å and the next step promises under 0.03 eV, or once they are under 0.35 eV/Å and two steps have gained under 0.03 eV.", "check_against_measurements": {"summary": "This method failed its comparison with measurements on such contacts. Against 8 published barriers of cleanly laid or reacted contacts on bare 6H-SiC, it was 0.39 eV off (root mean square), and 0.18 eV too high on average. Seven more, on oxygen-covered 3C-SiC, were 0.71 eV too low. Over all 15, the difference between two contacts was 0.51 eV off, which is worse than the 0.41 eV of predicting none, and had the right sign in only 12 of 23 pairs that differ by 0.2 eV or more. Most compounds, and interface energies, are unchecked. The calculated gaps are 0.11 to 0.14 eV under the measured ones in Hara's thesis (Kyoto University). So these values are this method's, and aren't known to be a real contact's.", "properties": {}}, "notes": ["on this polar face the barrier is rough, as the potential's slope in the semiconductor's middle is followed in a straight line to the face", "every interface is clean and at 0 K; the search lets the outer 3 to 4 Å of each crystal mix, which for a reactive metal can take up most or all of the contact, as that may be only 11 Å thick", "the search is short and can miss the lowest arrangement, and the barriers have no image lowering or band bending", "the k-mesh is shifted to leave out the zone's centre, so states at a band's very edge aren't sampled; a negative barrier means that the Fermi level lies in the band, and its size is rough", "VASP supplied the band edges' small steps from the k-mesh to the true extrema, and the spin–orbit shift", "the search could add or remove outer atoms, so the element that meets the contact needn't be the one that usually ends this face"], "electron_barrier_eV": 1.12, "hole_barrier_eV": 2.01, "hse06_band_gap_eV": 3.14, "interface_energy_J_per_m2": 1.33, "interface_energy_with_no_reservoir_J_per_m2": 2.22, "values_are": "means over the cells", "cells_without_a_result": 0, "barrier_standard_error_eV": 0.19, "barrier_standard_error_is": "from the 0.27 eV by which such a contact's cells usually scatter", "chemical_potentials_against_the_elements_eV": {"Si": -0.36, "C": -0.36, "Pt": -0.67, "Sn": -0.67}, "cells": [{"contact_face": "(0001)", "contact_strains_percent": [-1.7, -1.7], "area_angstrom2": 57.4, "formula": "C54Pt20Si63Sn16", "electron_barrier_eV": 1.27, "hole_barrier_eV": 1.86, "interface_energy_J_per_m2": 1.28, "rough_electron_barrier_at_the_opposite_face_eV": 1.93, "k_mesh": [4, 4, 1], "largest_force_eV_per_angstrom": 0.089, "relaxation_settled": true, "thickest_mixed_layer_angstrom": 0.0, "contact_atoms": 36, "contact_atoms_over_3.6_angstrom_from_the_semiconductors": 21, "structure_from_the_learned_potential": {"lattice_angstrom": [[6.152, 5.327, 0.0], [-7.689, 2.664, 0.0], [4.293, -0.297, 34.783]], "species": ["Pt", "Pt", "Pt", "Pt", "Sn", "Sn", "Sn", "Sn", "Pt", "Pt", "Pt", "Pt", "Si", "Si", "Si", "Si", "Si", "Si", "Si", "C", "C", "C", "C", "C", "Si", "Si", "Si", "Si", "Si", "Si", "Si", "C", "C", "C", "C", "C", "C", "C", "Si", "Si", "Si", "Si", "Si", "Si", "Si", "C", "C", "C", "C", "C", "C", "C", "Si", "Si", "Si", "Si", "Si", "Si", "Si", "C", "C", "C", "C", "C", "C", "C", "Si", "Si", "Si", "Si", "Si", "Si", "Si", "C", "C", "C", "C", "C", "C", "C", "Si", "Si", "Si", "Si", "Si", "Si", "Si", "C", "C", "C", "C", "C", "C", "C", "Si", "Si", "Si", "Si", "Si", "Si", "Si", "C", "C", "C", "C", "C", "C", "C", "Si", "Si", "Si", "Si", "Si", "Si", "Si", "C", "C", "C", "C", "C", "C", "C", "Si", "Si", "Si", "Si", "Si", "Si", "Si", "Pt", "Pt", "Pt", "Pt", "Sn", "Sn", "Sn", "Sn", "Pt", "Pt", "Pt", "Pt", "Sn", "Sn", "Sn", "Sn", "Pt", "Pt", "Pt", "Pt", "Sn", "Sn", "Sn", "Sn"], "cartesian_positions_angstrom": [[-0.473, 5.226, -15.321], [0.35, 1.16, -15.216], [3.329, 3.828, -15.085], [-3.572, 2.431, -15.074], [-1.204, 2.983, -14.024], [-2.088, 7.014, -13.79], [-5.062, 4.215, -13.752], [1.905, 5.635, -13.579], [-0.52, 5.189, -12.65], [0.184, 1.28, -12.439], [3.154, 3.646, -12.013], [-2.985, 3.368, -11.923], [-2.451, 5.525, -11.221], [-1.212, 2.37, -10.73], [1.443, 2.5, -10.72], [0.098, 5.309, -10.405], [-7.543, 2.721, -10.362], [3.156, 4.998, -10.056], [-4.257, 2.732, -10.044], [0.072, 3.495, -9.806], [-1.466, 6.227, -9.791], [1.654, 6.16, -9.74], [-5.967, 3.561, -9.725], [-1.477, 0.802, -9.702], [0.007, 3.524, -7.918], [-3.16, 3.487, -7.934], [-1.557, 6.208, -7.904], [3.086, 3.667, -7.912], [-6.122, 3.584, -7.858], [1.538, 6.198, -7.845], [-1.513, 0.896, -7.833], [-1.567, 4.407, -7.343], [-4.606, 4.504, -7.268], [-0.004, 7.109, -7.267], [0.016, 1.782, -7.243], [1.508, 4.437, -7.229], [4.641, 4.454, -7.214], [-3.075, 1.746, -7.206], [0.006, 1.78, -5.35], [1.53, 4.437, -5.346], [-4.606, 4.463, -5.362], [4.619, 4.439, -5.337], [-3.076, 1.775, -5.333], [-1.549, 4.428, -5.393], [-0.001, 7.104, -5.362], [-6.143, 3.555, -4.728], [3.074, 3.561, -4.712], [-3.079, 3.557, -4.726], [-1.534, 6.203, -4.73], [-1.531, 0.889, -4.712], [-0.01, 3.554, -4.726], [1.534, 6.215, -4.716], [-6.152, 3.552, -2.832], [3.076, 3.552, -2.832], [-3.076, 3.552, -2.832], [-1.538, 6.215, -2.832], [-1.538, 0.888, -2.832], [0.0, 3.552, -2.832], [1.538, 6.215, -2.832], [-4.614, 2.664, -2.209], [-3.076, 5.327, -2.209], [-1.538, 2.664, -2.209], [0.0, 5.327, -2.209], [0.0, 0.0, -2.209], [1.538, 2.664, -2.209], [3.076, 5.327, -2.209], [-4.614, 2.664, -0.315], [-3.076, 5.327, -0.315], [-1.538, 2.664, -0.315], [0.0, 5.327, -0.315], [0.0, 0.0, -0.315], [1.538, 2.664, -0.315], [3.076, 5.327, -0.315], [-6.152, 3.552, 0.315], [3.076, 3.552, 0.315], [-3.076, 3.552, 0.315], [-1.538, 6.215, 0.315], [-1.538, 0.888, 0.315], [0.0, 3.552, 0.315], [1.538, 6.215, 0.315], [-6.152, 3.552, 2.203], [3.076, 3.552, 2.203], [-3.076, 3.552, 2.203], [-1.538, 6.215, 2.203], [-1.538, 0.888, 2.203], [0.0, 3.552, 2.203], [1.538, 6.215, 2.203], [0.0, 1.776, 2.826], [1.538, 4.44, 2.826], [-4.614, 4.44, 2.826], [4.614, 4.44, 2.826], [-3.076, 1.776, 2.826], [-1.538, 4.44, 2.826], [0.0, 7.103, 2.826], [0.007, 1.769, 4.719], [1.538, 4.439, 4.7], [-4.61, 4.428, 4.726], [4.616, 4.448, 4.719], [-3.068, 1.784, 4.726], [-1.549, 4.442, 4.726], [-0.009, 7.1, 4.719], [-6.146, 3.536, 5.379], [3.082, 3.547, 5.316], [-3.076, 3.551, 5.405], [-1.553, 6.218, 5.379], [-1.528, 0.899, 5.379], [-0.006, 3.547, 5.317], [1.538, 6.221, 5.315], [1.536, 6.219, 7.177], [-0.006, 3.545, 7.179], [3.08, 3.546, 7.178], [-1.537, 0.908, 7.283], [-6.132, 3.537, 7.283], [-1.558, 6.203, 7.283], [-3.077, 3.549, 7.327], [3.067, 5.314, 7.778], [0.014, 5.323, 7.78], [1.532, 2.673, 7.782], [0.0, -0.002, 7.919], [-4.612, 2.625, 7.95], [-1.51, 2.681, 7.951], [-3.108, 5.34, 7.95], [2.724, 5.344, 9.611], [0.156, 5.012, 9.614], [1.733, 2.954, 9.615], [0.004, 0.002, 9.779], [-1.226, 3.087, 9.828], [-3.599, 5.394, 9.827], [-4.406, 2.174, 9.828], [4.359, 4.737, 11.129], [-0.123, 6.731, 11.133], [0.376, 1.857, 11.134], [-3.082, 3.553, 11.227], [1.518, 4.441, 12.6], [-5.373, 3.272, 12.803], [-2.181, 5.671, 12.791], [-1.696, 1.714, 12.796], [3.82, 4.778, 13.993], [0.079, 6.255, 14.029], [0.673, 2.285, 14.024], [-3.081, 3.552, 14.104], [3.027, 2.65, 15.447], [-0.767, 4.035, 15.479], [-0.001, 0.003, 15.414], [-3.831, 1.313, 15.457], [0.766, 2.217, 16.834], [-3.099, 3.562, 16.839], [3.84, 4.868, 16.752], [-0.002, 6.23, 16.844], [-5.413, 3.091, 18.247], [-1.526, 1.779, 18.16], [-2.307, 5.786, 18.209], [1.487, 4.426, 18.243]]}, "structure_relaxed_in_r2scan": {"lattice_angstrom": [[6.152, 5.327, 0.0], [-7.689, 2.664, 0.0], [4.301, -0.266, 34.823]], "species": ["Pt", "Pt", "Pt", "Pt", "Sn", "Sn", "Sn", "Sn", "Pt", "Pt", "Pt", "Pt", "Si", "Si", "Si", "Si", "Si", "Si", "Si", "C", "C", "C", "C", "C", "Si", "Si", "Si", "Si", "Si", "Si", "Si", "C", "C", "C", "C", "C", "C", "C", "Si", "Si", "Si", "Si", "Si", "Si", "Si", "C", "C", "C", "C", "C", "C", "C", "Si", "Si", "Si", "Si", "Si", "Si", "Si", "C", "C", "C", "C", "C", "C", "C", "Si", "Si", "Si", "Si", "Si", "Si", "Si", "C", "C", "C", "C", "C", "C", "C", "Si", "Si", "Si", "Si", "Si", "Si", "Si", "C", "C", "C", "C", "C", "C", "C", "Si", "Si", "Si", "Si", "Si", "Si", "Si", "C", "C", "C", "C", "C", "C", "C", "Si", "Si", "Si", "Si", "Si", "Si", "Si", "C", "C", "C", "C", "C", "C", "C", "Si", "Si", "Si", "Si", "Si", "Si", "Si", "Pt", "Pt", "Pt", "Pt", "Sn", "Sn", "Sn", "Sn", "Pt", "Pt", "Pt", "Pt", "Sn", "Sn", "Sn", "Sn", "Pt", "Pt", "Pt", "Pt", "Sn", "Sn", "Sn", "Sn"], "cartesian_positions_angstrom": [[-0.49, 5.191, -15.37], [0.332, 1.148, -15.234], [3.323, 3.821, -15.135], [-3.595, 2.4, -15.093], [-1.231, 2.971, -14.012], [-2.09, 6.997, -13.808], [-5.054, 4.214, -13.777], [1.885, 5.585, -13.634], [-0.521, 5.183, -12.664], [0.179, 1.268, -12.443], [3.169, 3.639, -12.022], [-2.982, 3.387, -11.9], [-2.424, 5.53, -11.232], [-1.216, 2.356, -10.732], [1.438, 2.495, -10.741], [0.108, 5.31, -10.416], [-7.531, 2.731, -10.361], [3.168, 5.0, -10.059], [-4.259, 2.722, -10.048], [0.08, 3.494, -9.816], [-1.455, 6.237, -9.797], [1.664, 6.152, -9.737], [-5.95, 3.567, -9.723], [-1.475, 0.798, -9.69], [0.008, 3.526, -7.92], [-3.166, 3.484, -7.918], [-1.56, 6.215, -7.903], [3.084, 3.663, -7.898], [-6.121, 3.589, -7.853], [1.537, 6.192, -7.841], [-1.517, 0.896, -7.824], [-1.568, 4.409, -7.344], [-4.609, 4.506, -7.255], [-0.003, 7.111, -7.264], [0.014, 1.783, -7.238], [1.504, 4.436, -7.22], [4.639, 4.455, -7.205], [-3.078, 1.744, -7.198], [0.006, 1.782, -5.348], [1.528, 4.439, -5.343], [-4.607, 4.466, -5.358], [4.621, 4.441, -5.335], [-3.075, 1.771, -5.331], [-1.548, 4.429, -5.392], [-0.002, 7.105, -5.361], [-6.145, 3.556, -4.725], [3.074, 3.563, -4.708], [-3.078, 3.555, -4.725], [-1.534, 6.205, -4.727], [-1.53, 0.891, -4.706], [-0.01, 3.553, -4.722], [1.532, 6.217, -4.712], [-6.152, 3.552, -2.832], [3.076, 3.552, -2.832], [-3.076, 3.552, -2.832], [-1.538, 6.215, -2.832], [-1.538, 0.888, -2.832], [0.0, 3.552, -2.832], [1.538, 6.215, -2.832], [-4.614, 2.664, -2.209], [-3.076, 5.327, -2.209], [-1.538, 2.664, -2.209], [0.0, 5.327, -2.209], [0.0, 0.0, -2.209], [1.538, 2.664, -2.209], [3.076, 5.327, -2.209], [-4.614, 2.664, -0.315], [-3.076, 5.327, -0.315], [-1.538, 2.664, -0.315], [0.0, 5.327, -0.315], [0.0, 0.0, -0.315], [1.538, 2.664, -0.315], [3.076, 5.327, -0.315], [-6.152, 3.552, 0.315], [3.076, 3.552, 0.315], [-3.076, 3.552, 0.315], [-1.538, 6.215, 0.315], [-1.538, 0.888, 0.315], [0.0, 3.552, 0.315], [1.538, 6.215, 0.315], [-6.152, 3.552, 2.203], [3.076, 3.552, 2.203], [-3.076, 3.552, 2.203], [-1.538, 6.215, 2.203], [-1.538, 0.888, 2.203], [0.0, 3.552, 2.203], [1.538, 6.215, 2.203], [0.0, 1.776, 2.826], [1.538, 4.44, 2.826], [-4.614, 4.44, 2.826], [4.614, 4.44, 2.826], [-3.076, 1.776, 2.826], [-1.538, 4.44, 2.826], [0.0, 7.103, 2.826], [0.006, 1.767, 4.72], [1.537, 4.438, 4.699], [-4.612, 4.423, 4.725], [4.617, 4.447, 4.719], [-3.065, 1.783, 4.726], [-1.551, 4.443, 4.726], [-0.009, 7.101, 4.719], [-6.148, 3.534, 5.382], [3.081, 3.543, 5.305], [-3.076, 3.549, 5.406], [-1.552, 6.219, 5.38], [-1.526, 0.896, 5.38], [-0.009, 3.548, 5.308], [1.539, 6.221, 5.308], [1.537, 6.219, 7.165], [-0.007, 3.543, 7.166], [3.081, 3.544, 7.162], [-1.531, 0.9, 7.29], [-6.139, 3.532, 7.294], [-1.558, 6.209, 7.291], [-3.077, 3.547, 7.333], [3.067, 5.308, 7.754], [0.015, 5.322, 7.764], [1.53, 2.674, 7.761], [-0.0, -0.005, 7.953], [-4.611, 2.616, 7.949], [-1.505, 2.681, 7.947], [-3.115, 5.343, 7.944], [2.737, 5.327, 9.582], [0.162, 5.015, 9.593], [1.717, 2.956, 9.592], [0.001, -0.01, 9.834], [-1.209, 3.078, 9.825], [-3.613, 5.402, 9.822], [-4.404, 2.146, 9.828], [4.308, 4.719, 11.155], [-0.094, 6.684, 11.165], [0.399, 1.881, 11.152], [-3.085, 3.547, 11.199], [1.533, 4.454, 12.568], [-5.365, 3.257, 12.823], [-2.197, 5.672, 12.81], [-1.694, 1.749, 12.798], [3.823, 4.807, 13.988], [0.09, 6.229, 14.032], [0.704, 2.325, 14.006], [-3.073, 3.569, 14.125], [3.03, 2.668, 15.448], [-0.769, 4.042, 15.488], [0.009, 0.024, 15.397], [-3.833, 1.327, 15.445], [0.763, 2.233, 16.828], [-3.106, 3.573, 16.854], [3.838, 4.893, 16.755], [-0.004, 6.248, 16.85], [-5.422, 3.117, 18.25], [-1.531, 1.798, 18.174], [-2.31, 5.795, 18.228], [1.468, 4.422, 18.259]]}}, {"contact_face": "(10-10)", "contact_strains_percent": [-0.9, -2.7], "area_angstrom2": 65.5, "formula": "C64Pt31Si73Sn24", "electron_barrier_eV": 0.98, "hole_barrier_eV": 2.16, "interface_energy_J_per_m2": 1.39, "rough_electron_barrier_at_the_opposite_face_eV": 1.75, "k_mesh": [6, 2, 1], "largest_force_eV_per_angstrom": 0.112, "relaxation_settled": true, "thickest_mixed_layer_angstrom": 0.0, "contact_atoms": 55, "contact_atoms_over_3.6_angstrom_from_the_semiconductors": 36, "structure_from_the_learned_potential": {"lattice_angstrom": [[4.614, 2.664, 0.0], [-6.152, 10.655, 0.0], [-2.448, 0.23, 38.993]], "species": ["Sn", "Sn", "Sn", "Sn", "Sn", "Sn", "Pt", "Pt", "Pt", "Pt", "Pt", "Pt", "Pt", "Si", "Si", "Si", "Si", "Si", "Si", "Si", "Si", "Si", "C", "C", "C", "C", "C", "C", "C", "C", "Si", "Si", "Si", "Si", "Si", "Si", "Si", "Si", "C", "C", "C", "C", "C", "C", "C", "C", "Si", "Si", "Si", "Si", "Si", "Si", "Si", "Si", "C", "C", "C", "C", "C", "C", "C", "C", "Si", "Si", "Si", "Si", "Si", "Si", "Si", "Si", "C", "C", "C", "C", "C", "C", "C", "C", "Si", "Si", "Si", "Si", "Si", "Si", "Si", "Si", "C", "C", "C", "C", "C", "C", "C", "C", "Si", "Si", "Si", "Si", "Si", "Si", "Si", "Si", "C", "C", "C", "C", "C", "C", "C", "C", "Si", "Si", "Si", "Si", "Si", "Si", "Si", "Si", "C", "C", "C", "C", "C", "C", "C", "C", "Si", "Si", "Si", "Si", "Si", "Si", "Si", "Si", "C", "C", "C", "C", "C", "C", "C", "C", "Si", "Si", "Si", "Si", "Si", "Si", "Si", "Si", "Pt", "Pt", "Pt", "Pt", "Pt", "Pt", "Sn", "Sn", "Sn", "Sn", "Sn", "Sn", "Pt", "Pt", "Pt", "Pt", "Pt", "Pt", "Sn", "Sn", "Sn", "Sn", "Sn", "Sn", "Pt", "Pt", "Pt", "Pt", "Pt", "Pt", "Sn", "Sn", "Sn", "Sn", "Sn", "Sn", "Pt", "Pt", "Pt", "Pt", "Pt", "Pt"], "cartesian_positions_angstrom": [[0.905, 6.634, -15.276], [2.943, 3.079, -15.283], [-1.171, 10.264, -15.218], [-4.501, 10.7, -14.168], [-0.387, 3.39, -14.141], [-2.468, 7.174, -13.884], [-2.529, 4.69, -12.826], [-4.657, 8.337, -12.785], [1.823, 2.473, -12.8], [-0.013, 5.652, -12.798], [-0.391, 0.938, -12.753], [-2.504, 9.988, -12.682], [-0.487, 8.285, -12.476], [2.179, 4.858, -12.433], [-3.045, 10.634, -10.468], [-0.033, 0.061, -10.473], [-4.59, 8.025, -10.432], [-3.066, 5.304, -10.445], [1.55, 2.644, -10.426], [-0.016, 5.336, -10.422], [-1.475, 8.019, -10.379], [3.014, 5.29, -10.3], [-1.535, 11.58, -9.825], [-0.02, 3.538, -9.816], [-4.597, 11.515, -9.815], [-1.548, 6.229, -9.787], [-3.038, 8.874, -9.77], [0.044, 8.917, -9.742], [1.498, 6.229, -9.703], [3.057, 3.526, -9.686], [-1.539, 11.554, -7.907], [-4.609, 11.533, -7.904], [-0.003, 3.551, -7.891], [-3.065, 8.881, -7.875], [-1.542, 6.222, -7.879], [0.014, 8.894, -7.858], [1.522, 6.225, -7.841], [3.07, 3.539, -7.837], [-1.532, 9.78, -7.265], [-4.612, 9.764, -7.27], [-1.537, 4.445, -7.254], [0.007, 1.774, -7.261], [-3.066, 7.111, -7.241], [-3.077, 12.414, -7.251], [-0.014, 7.117, -7.239], [1.525, 4.439, -7.241], [-3.076, 12.425, -5.357], [0.005, 1.777, -5.359], [-1.536, 9.776, -5.361], [-4.615, 9.768, -5.364], [-0.004, 7.109, -5.347], [-3.073, 7.108, -5.348], [1.532, 4.439, -5.35], [-1.536, 4.442, -5.354], [-1.536, 11.546, -4.722], [1.538, 0.886, -4.722], [-0.001, 8.885, -4.721], [-3.074, 8.886, -4.725], [1.537, 6.218, -4.722], [-1.538, 6.216, -4.718], [3.076, 3.551, -4.726], [-0.002, 3.55, -4.719], [-1.538, 11.543, -2.832], [1.538, 0.888, -2.832], [0.0, 8.879, -2.832], [-3.076, 8.879, -2.832], [1.538, 6.215, -2.832], [-1.538, 6.215, -2.832], [3.076, 3.552, -2.832], [0.0, 3.552, -2.832], [0.0, 10.655, -2.209], [-3.076, 10.655, -2.209], [-3.076, 5.327, -2.209], [-1.538, 7.991, -2.209], [-1.538, 2.664, -2.209], [0.0, 5.327, -2.209], [0.0, 0.0, -2.209], [1.538, 2.664, -2.209], [0.0, 10.655, -0.315], [-3.076, 10.655, -0.315], [-3.076, 5.327, -0.315], [-1.538, 7.991, -0.315], [-1.538, 2.664, -0.315], [0.0, 5.327, -0.315], [0.0, 0.0, -0.315], [1.538, 2.664, -0.315], [-1.538, 11.543, 0.315], [1.538, 0.888, 0.315], [0.0, 8.879, 0.315], [-3.076, 8.879, 0.315], [1.538, 6.215, 0.315], [-1.538, 6.215, 0.315], [3.076, 3.552, 0.315], [0.0, 3.552, 0.315], [-1.538, 11.543, 2.203], [1.538, 0.888, 2.203], [0.0, 8.879, 2.203], [-3.076, 8.879, 2.203], [1.538, 6.215, 2.203], [-1.538, 6.215, 2.203], [3.076, 3.552, 2.203], [0.0, 3.552, 2.203], [-3.076, 12.431, 2.826], [0.0, 1.776, 2.826], [-1.538, 9.767, 2.826], [-4.614, 9.767, 2.826], [0.0, 7.103, 2.826], [-3.076, 7.103, 2.826], [1.538, 4.44, 2.826], [-1.538, 4.44, 2.826], [-3.074, 12.434, 4.729], [0.002, 1.77, 4.728], [-1.543, 9.774, 4.721], [-4.616, 9.771, 4.721], [-0.003, 7.105, 4.705], [-3.08, 7.102, 4.708], [1.542, 4.43, 4.718], [-1.533, 4.434, 4.713], [-1.536, 11.553, 5.376], [1.544, 0.887, 5.369], [-0.006, 8.882, 5.342], [-3.083, 8.874, 5.349], [1.533, 6.21, 5.323], [-1.54, 6.214, 5.334], [3.078, 3.549, 5.387], [0.008, 3.544, 5.364], [1.523, 6.213, 7.19], [-1.549, 6.208, 7.207], [-0.01, 8.878, 7.218], [-3.084, 8.865, 7.23], [-4.599, 11.544, 7.262], [0.012, 3.538, 7.254], [-1.533, 11.561, 7.274], [3.08, 3.555, 7.292], [1.521, 7.983, 7.806], [-1.543, 7.977, 7.835], [3.059, 5.346, 7.848], [-0.01, 5.327, 7.839], [-3.06, 10.636, 7.866], [-0.007, 10.644, 7.896], [0.019, 0.029, 7.931], [1.552, 2.652, 7.929], [-2.915, 5.099, 9.659], [2.851, 5.712, 9.672], [-1.602, 8.213, 9.691], [-2.803, 10.397, 9.71], [-0.228, 5.25, 9.699], [-0.202, 10.457, 9.78], [0.218, 0.299, 9.828], [1.58, 2.415, 9.844], [-2.675, 12.24, 11.102], [-3.052, 6.916, 11.082], [1.452, 4.418, 11.096], [-0.102, 7.136, 11.146], [-4.442, 9.635, 11.239], [-0.416, 2.244, 11.378], [-0.526, 5.008, 12.844], [1.528, 1.343, 12.937], [-2.565, 8.687, 12.968], [0.771, 8.243, 13.682], [-1.253, 11.797, 13.787], [2.796, 4.63, 13.793], [-3.69, 7.963, 15.283], [0.372, 0.852, 15.284], [-1.718, 4.466, 15.135], [-1.374, 9.368, 15.165], [2.692, 2.215, 15.18], [0.639, 5.778, 15.183], [-1.502, 6.895, 16.449], [-3.572, 10.422, 16.471], [0.476, 3.337, 16.394], [-0.3, 9.974, 17.626], [3.809, 2.857, 17.629], [1.79, 6.481, 17.577], [-4.756, 9.749, 18.865], [-0.661, 2.667, 18.812], [-2.714, 6.241, 18.858], [-2.45, 11.079, 18.888], [1.63, 4.021, 18.79], [-0.4, 7.558, 18.881], [-2.58, 8.656, 20.169], [1.519, 1.572, 20.046], [-0.542, 5.102, 20.059], [-1.296, 11.744, 21.272], [2.801, 4.666, 21.195], [0.742, 8.248, 21.284], [0.377, 0.88, 22.425], [-1.691, 4.426, 22.462], [-3.755, 8.026, 22.601], [2.664, 2.247, 22.448], [0.618, 5.752, 22.432], [-1.421, 9.341, 22.592]]}, "structure_relaxed_in_r2scan": {"lattice_angstrom": [[4.614, 2.664, 0.0], [-6.152, 10.655, 0.0], [-2.418, 0.233, 38.997]], "species": ["Sn", "Sn", "Sn", "Sn", "Sn", "Sn", "Pt", "Pt", "Pt", "Pt", "Pt", "Pt", "Pt", "Si", "Si", "Si", "Si", "Si", "Si", "Si", "Si", "Si", "C", "C", "C", "C", "C", "C", "C", "C", "Si", "Si", "Si", "Si", "Si", "Si", "Si", "Si", "C", "C", "C", "C", "C", "C", "C", "C", "Si", "Si", "Si", "Si", "Si", "Si", "Si", "Si", "C", "C", "C", "C", "C", "C", "C", "C", "Si", "Si", "Si", "Si", "Si", "Si", "Si", "Si", "C", "C", "C", "C", "C", "C", "C", "C", "Si", "Si", "Si", "Si", "Si", "Si", "Si", "Si", "C", "C", "C", "C", "C", "C", "C", "C", "Si", "Si", "Si", "Si", "Si", "Si", "Si", "Si", "C", "C", "C", "C", "C", "C", "C", "C", "Si", "Si", "Si", "Si", "Si", "Si", "Si", "Si", "C", "C", "C", "C", "C", "C", "C", "C", "Si", "Si", "Si", "Si", "Si", "Si", "Si", "Si", "C", "C", "C", "C", "C", "C", "C", "C", "Si", "Si", "Si", "Si", "Si", "Si", "Si", "Si", "Pt", "Pt", "Pt", "Pt", "Pt", "Pt", "Sn", "Sn", "Sn", "Sn", "Sn", "Sn", "Pt", "Pt", "Pt", "Pt", "Pt", "Pt", "Sn", "Sn", "Sn", "Sn", "Sn", "Sn", "Pt", "Pt", "Pt", "Pt", "Pt", "Pt", "Sn", "Sn", "Sn", "Sn", "Sn", "Sn", "Pt", "Pt", "Pt", "Pt", "Pt", "Pt"], "cartesian_positions_angstrom": [[0.892, 6.646, -15.262], [2.934, 3.091, -15.269], [-1.182, 10.262, -15.204], [-4.524, 10.738, -14.138], [-0.431, 3.392, -14.114], [-2.418, 7.171, -13.896], [-2.555, 4.723, -12.798], [-4.604, 8.342, -12.802], [1.776, 2.518, -12.801], [-0.026, 5.658, -12.786], [-0.411, 0.916, -12.731], [-2.512, 10.057, -12.673], [-0.505, 8.318, -12.461], [2.186, 4.898, -12.453], [-3.048, 10.63, -10.445], [-0.039, 0.054, -10.476], [-4.594, 8.02, -10.433], [-3.058, 5.295, -10.436], [1.541, 2.632, -10.429], [-0.017, 5.334, -10.416], [-1.478, 8.008, -10.359], [3.017, 5.295, -10.299], [-1.536, 11.575, -9.822], [-0.017, 3.537, -9.81], [-4.602, 11.509, -9.812], [-1.545, 6.224, -9.775], [-3.042, 8.864, -9.765], [0.047, 8.911, -9.745], [1.499, 6.222, -9.695], [3.047, 3.527, -9.692], [-1.538, 11.554, -7.906], [-4.606, 11.528, -7.904], [-0.001, 3.545, -7.892], [-3.063, 8.874, -7.872], [-1.541, 6.219, -7.871], [0.018, 8.89, -7.857], [1.521, 6.22, -7.841], [3.069, 3.537, -7.845], [-1.531, 9.777, -7.26], [-4.609, 9.76, -7.262], [-1.535, 4.439, -7.247], [0.008, 1.768, -7.256], [-3.066, 7.107, -7.229], [-3.076, 12.415, -7.244], [-0.011, 7.114, -7.229], [1.527, 4.436, -7.234], [-3.075, 12.422, -5.355], [0.005, 1.773, -5.359], [-1.536, 9.772, -5.359], [-4.614, 9.765, -5.361], [-0.004, 7.106, -5.344], [-3.072, 7.104, -5.344], [1.533, 4.436, -5.349], [-1.534, 4.438, -5.352], [-1.535, 11.542, -4.719], [1.539, 0.884, -4.719], [-0.001, 8.882, -4.716], [-3.074, 8.882, -4.721], [1.538, 6.216, -4.718], [-1.538, 6.213, -4.712], [3.076, 3.549, -4.722], [-0.001, 3.547, -4.715], [-1.538, 11.543, -2.832], [1.538, 0.888, -2.832], [0.0, 8.879, -2.832], [-3.076, 8.879, -2.832], [1.538, 6.215, -2.832], [-1.538, 6.215, -2.832], [3.076, 3.552, -2.832], [0.0, 3.552, -2.832], [0.0, 10.655, -2.209], [-3.076, 10.655, -2.209], [-3.076, 5.327, -2.209], [-1.538, 7.991, -2.209], [-1.538, 2.664, -2.209], [0.0, 5.327, -2.209], [0.0, 0.0, -2.209], [1.538, 2.664, -2.209], [0.0, 10.655, -0.315], [-3.076, 10.655, -0.315], [-3.076, 5.327, -0.315], [-1.538, 7.991, -0.315], [-1.538, 2.664, -0.315], [0.0, 5.327, -0.315], [0.0, 0.0, -0.315], [1.538, 2.664, -0.315], [-1.538, 11.543, 0.315], [1.538, 0.888, 0.315], [0.0, 8.879, 0.315], [-3.076, 8.879, 0.315], [1.538, 6.215, 0.315], [-1.538, 6.215, 0.315], [3.076, 3.552, 0.315], [0.0, 3.552, 0.315], [-1.538, 11.543, 2.203], [1.538, 0.888, 2.203], [0.0, 8.879, 2.203], [-3.076, 8.879, 2.203], [1.538, 6.215, 2.203], [-1.538, 6.215, 2.203], [3.076, 3.552, 2.203], [0.0, 3.552, 2.203], [-3.076, 12.431, 2.826], [0.0, 1.776, 2.826], [-1.538, 9.767, 2.826], [-4.614, 9.767, 2.826], [0.0, 7.103, 2.826], [-3.076, 7.103, 2.826], [1.538, 4.44, 2.826], [-1.538, 4.44, 2.826], [-3.078, 12.43, 4.733], [-0.001, 1.768, 4.73], [-1.546, 9.77, 4.722], [-4.622, 9.766, 4.72], [-0.007, 7.101, 4.703], [-3.082, 7.096, 4.704], [1.543, 4.426, 4.718], [-1.534, 4.429, 4.713], [-1.54, 11.55, 5.382], [1.536, 0.884, 5.375], [-0.007, 8.878, 5.339], [-3.09, 8.867, 5.334], [1.529, 6.207, 5.318], [-1.542, 6.207, 5.33], [3.078, 3.545, 5.388], [0.01, 3.542, 5.365], [1.521, 6.216, 7.181], [-1.552, 6.206, 7.204], [-0.015, 8.869, 7.216], [-3.093, 8.85, 7.207], [-4.606, 11.539, 7.271], [0.013, 3.54, 7.26], [-1.543, 11.551, 7.284], [3.077, 3.556, 7.296], [1.519, 7.982, 7.803], [-1.551, 7.972, 7.808], [3.055, 5.352, 7.835], [-0.01, 5.331, 7.842], [-3.077, 10.614, 7.842], [-0.015, 10.632, 7.898], [0.013, 0.025, 7.956], [1.554, 2.648, 7.95], [-2.939, 5.065, 9.649], [2.846, 5.708, 9.656], [-1.673, 8.217, 9.66], [-2.903, 10.269, 9.669], [-0.164, 5.323, 9.718], [-0.157, 10.444, 9.796], [0.116, 0.224, 9.87], [1.654, 2.505, 9.867], [-2.719, 12.059, 11.047], [-3.031, 6.861, 11.1], [1.481, 4.463, 11.128], [-0.145, 7.245, 11.147], [-4.522, 9.612, 11.265], [-0.314, 2.19, 11.222], [-0.428, 5.173, 12.91], [1.513, 1.34, 12.944], [-2.585, 8.71, 12.961], [0.784, 8.257, 13.698], [-1.27, 11.797, 13.775], [2.826, 4.658, 13.709], [-3.673, 7.974, 15.306], [0.378, 0.902, 15.315], [-1.688, 4.441, 15.079], [-1.369, 9.396, 15.147], [2.717, 2.246, 15.135], [0.657, 5.815, 15.289], [-1.504, 6.901, 16.457], [-3.562, 10.45, 16.454], [0.511, 3.362, 16.413], [-0.299, 9.973, 17.619], [3.799, 2.873, 17.624], [1.852, 6.512, 17.607], [-4.746, 9.762, 18.862], [-0.629, 2.676, 18.84], [-2.705, 6.277, 18.871], [-2.441, 11.091, 18.883], [1.647, 4.043, 18.847], [-0.371, 7.551, 18.901], [-2.554, 8.68, 20.174], [1.543, 1.574, 20.078], [-0.557, 5.105, 20.084], [-1.276, 11.753, 21.276], [2.832, 4.674, 21.229], [0.764, 8.267, 21.294], [0.399, 0.884, 22.453], [-1.679, 4.437, 22.508], [-3.721, 8.039, 22.587], [2.693, 2.248, 22.484], [0.636, 5.771, 22.412], [-1.396, 9.361, 22.611]]}}], "notes_on_the_results": {"notes": ["the search could add or remove atoms at the chemical potentials given, as if from a reservoir, and the interface energy includes what that gained; had the two crystals been their only source, with pure elements left over, the same cells would give 2.22 J/m², or less if those elements reacted in turn"]}, "run_times": ["structure search with the learned potential PET-MAD, 2 runs (153 to 192 atoms): 891 to 914 s each on 16 vCPUs (AMD EPYC).", "r²SCAN relaxation in our DFT code, 2 runs (153 to 192 atoms): 317 to 592 s each on 16 vCPUs (AMD EPYC).", "r²SCAN single point in our DFT code (153 atoms): 644 s on 16 vCPUs (AMD EPYC).", "r²SCAN single point in our DFT code (192 atoms): 165 s on 16 vCPUs (AMD EPYC)."]}